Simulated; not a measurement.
{"formula": "C12H12Cl2N4O4Pd", "space_group": "Cc", "property": "relaxed structure and formation energy", "method": {"name": "r²SCAN+rVV10", "program": "dft", "known_error": "On molecular and organic crystals with hydrogen in our tests, none with a Hubbard U, it put 14 formation energies 0.1 eV per atom below their measured enthalpies, and made volumes 5% too small, on average. Its competing phases and elements may have used any of our builds. Put on one zero, their energies agreed within 0.13 meV per atom in nine of ten, but about one magnetic run in fifty ended in another state."}, "notes": ["The hull is built from a list of measured and predicted phases of these elements, in the same method. Most of those were relaxed by a learned potential and then loosely by DFT, which in a few left the potential's cell as it was.", "In our tests the cohesive energies of 22 transition metals missed by 0.4 eV per atom on average, and a compound carries its elements' errors in proportion.", "The formation energy leaves out zero-point energy, which matters with so much hydrogen, and in our tests those of compounds rich in N–H bonds lay 0.06 to 0.19 eV per atom below their measured enthalpies.", "The cohesive energy is relative to free atoms, and not to free molecules.", "An organic compound can lie far above the hull and still keep, since its bonds change only over high barriers.", "The groups are judged by their atoms' distances, and leave out bonds to metals.", "A label such as C1 counts that element's sites, in the structure's order.", "Our list of phases has no other structure of this formula, so none was compared.", "In a crystal of molecules, the gap in r²SCAN+rVV10 was typically 35 to 45% narrower than by G₀W₀ in our tests."], "values": {"formation_energy_eV_per_atom": -0.183, "energy_above_hull_meV_per_atom": 378, "cohesive_energy_eV_per_atom": 4.7, "band_gap_eV": 2.06, "gap_is_direct": false, "least_direct_gap_eV": 2.08, "density_g_per_cm3": 1.99, "volume_Å3_per_atom": 10.83, "magnetic_order": "none", "covalent_groups_of_non_metals_per_formula_unit": {"C6H6N2O2": 2}, "dimensions_of_bonding": 0, "is_polar": true, "nearest_neighbours_Å": {"N–H": 1.02, "C–H": 1.08, "O–N": 1.23, "C–C": 1.38, "Pd–N": 2.07, "H–Cl": 2.2}, "neighbours": {"Pd": "2 N at 2.07 Å (179° apart) and 2 Cl at 2.30 and 2.31 Å [PdN₂Cl₂ square]", "C1, C2, C3, C4, C5, C8, C10 and C11": "1 H at 1.08 Å and 2 C at 1.38 to 1.40 Å (C–C–C 119 to 120°)", "C6, C7, C9 and C12": "2 C at 1.39 to 1.40 Å and 1 N at 1.42 to 1.45 Å", "O1, O2, O3 and O4": "1 N at 1.23 to 1.24 Å", "N1 and N2": "2 O at 1.23 to 1.24 Å (123 to 124° apart) and 1 C at 1.45 Å", "N3 and N4": "2 H at 1.02 to 1.03 Å (108 to 109° apart), 1 C at 1.42 Å and 1 Pd at 2.07 Å (C–N–Pd 111 to 113°)", "H1, H2, H3, H5, H7, H10, H11 and H12": "1 C at 1.08 Å", "H4 and H6": "1 N at 1.02 to 1.03 Å, facing 1 Cl at 2.26 to 2.48 Å (N–H···Cl 141 to 160°)", "H8": "1 N at 1.02 Å, facing 1 O at 2.25 Å (N–H···O 140°)", "H9": "1 N at 1.03 Å, facing 1 Cl at 2.20 Å (N–H···Cl 173°)", "Cl1 and Cl2": "1 H at 2.20 to 2.26 Å (bonded to another atom) and 1 Pd at 2.30 to 2.31 Å"}, "lowest_mixture_of_other_formulas": [{"formula": "NH4Cl", "space_group": "P-43m", "share_of_atoms": 0.343, "formation_energy_eV_per_atom": -0.706, "structure_is_from": "the Materials Project"}, {"formula": "C", "share_of_atoms": 0.271}, {"formula": "C3H3O3N3", "space_group": "C2/c", "share_of_atoms": 0.171, "formation_energy_eV_per_atom": -0.711, "structure_is_from": "the Materials Project"}, {"formula": "NH4HCO3", "space_group": "Pccn", "share_of_atoms": 0.143, "formation_energy_eV_per_atom": -0.965, "structure_is_from": "the Materials Project"}, {"formula": "CO2", "space_group": "Pa-3", "share_of_atoms": 0.043, "formation_energy_eV_per_atom": -1.384, "structure_is_from": "the Materials Project"}, {"formula": "Pd", "share_of_atoms": 0.029}], "energy_above_that_mixture_meV_per_atom": 378}, "structure": {"cell": {"a": 5.486, "b": 25.628, "c": 10.981, "beta": 100.97}, "sites": [["Pd", "4a", -0.0016, 0.0617, 0.0014], ["C", "4a", 0.0192, 0.1975, 0.9406], ["C", "4a", 0.0446, 0.0784, 0.534], ["C", "4a", 0.0346, 0.1248, 0.4695], ["C", "4a", 0.0838, 0.2438, 0.0028], ["C", "4a", 0.1815, 0.3141, 0.553], ["C", "4a", 0.2076, 0.1338, 0.3946], ["C", "4a", 0.2286, 0.042, 0.5242], ["C", "4a", 0.2413, 0.2672, 0.613], ["C", "4a", 0.3221, 0.3318, 0.468], ["C", "4a", 0.3907, 0.0977, 0.3825], ["C", "4a", 0.4017, 0.0515, 0.4485], ["C", "4a", 0.4451, 0.2394, 0.589], ["O", "4a", 0.0517, 0.2164, 0.3497], ["O", "4a", 0.2189, 0.3281, 0.1519], ["O", "4a", 0.3424, 0.1894, 0.2566], ["O", "4a", 0.3852, 0.1761, 0.7291], ["N", "4a", 0.0197, 0.3072, 0.1608], ["N", "4a", 0.1989, 0.183, 0.3287], ["N", "4a", 0.237, 0.0055, 0.0919], ["N", "4a", 0.2677, 0.3812, 0.4099], ["H", "4a", 0.0436, 0.4772, 0.9419], ["H", "4a", 0.0283, 0.3371, 0.5728], ["H", "4a", 0.1232, 0.1835, 0.8726], ["H", "4a", 0.0869, 0.3923, 0.4068], ["H", "4a", 0.1359, 0.2527, 0.6796], ["H", "4a", 0.185, -0.0006, 0.1755], ["H", "4a", 0.2407, 0.2661, 0.9854], ["H", "4a", 0.2967, 0.3799, 0.3207], ["H", "4a", 0.4117, 0.0219, 0.1071], ["H", "4a", 0.4128, 0.4294, 0.0936], ["H", "4a", 0.3963, 0.3462, 0.9779], ["H", "4a", 0.5223, 0.106, 0.3231], ["Cl", "4a", 0.2206, 0.0664, 0.8441], ["Cl", "4a", 0.2814, 0.4428, 0.6623]], "relaxed_in": "r²SCAN+rVV10", "before_relaxation": {"source": "a measured one from the Crystallography Open Database", "space_group": "Cc", "cell": {"a": 5.601, "b": 26.246, "c": 11.076, "beta": 99.83}, "sites": [["Pd", "4a", 0, 0.0624, 0], ["C", "4a", 0.0221, 0.1949, 0.9417], ["C", "4a", 0.0404, 0.0755, 0.5338], ["C", "4a", 0.0411, 0.1205, 0.4697], ["C", "4a", 0.0839, 0.2412, 0.0022], ["C", "4a", 0.191, 0.3155, 0.5543], ["C", "4a", 0.2074, 0.1292, 0.3965], ["C", "4a", 0.2242, 0.0399, 0.5204], ["C", "4a", 0.2473, 0.2693, 0.6141], ["C", "4a", 0.328, 0.3326, 0.4707], ["C", "4a", 0.3855, 0.0947, 0.382], ["C", "4a", 0.395, 0.0493, 0.4477], ["C", "4a", 0.4469, 0.2425, 0.5873], ["O", "4a", 0.0582, 0.2103, 0.3523], ["O", "4a", 0.2089, 0.3248, 0.1449], ["O", "4a", 0.3424, 0.1842, 0.2601], ["O", "4a", 0.3896, 0.18, 0.7266], ["N", "4a", 0.0178, 0.3041, 0.1578], ["N", "4a", 0.2039, 0.1776, 0.3296], ["N", "4a", 0.2279, 0.0076, 0.0893], ["N", "4a", 0.2756, 0.3817, 0.4129], ["H", "4a", 0.0159, 0.4745, 0.9424], ["H", "4a", 0.061, 0.3347, 0.5708], ["H", "4a", 0.1094, 0.1828, 0.8833], ["H", "4a", 0.1204, 0.3901, 0.4145], ["H", "4a", 0.1552, 0.2568, 0.6699], ["H", "4a", 0.1847, 0.001, 0.1624], ["H", "4a", 0.2138, 0.2605, 0.9855], ["H", "4a", 0.2946, 0.3798, 0.3339], ["H", "4a", 0.3802, 0.0198, 0.1034], ["H", "4a", 0.4254, 0.4311, 0.0832], ["H", "4a", 0.4257, 0.3547, 0.9769], ["H", "4a", 0.4957, 0.1015, 0.33], ["Cl", "4a", 0.2262, 0.0684, 0.8461], ["Cl", "4a", 0.2762, 0.4437, 0.6558]]}}, "measured": ["Measured at an unlisted temperature: a = 5.601 Å, b = 26.246 Å, c = 11.076 Å and β = 99.83° (Feng, Acta Crystallographica E, 2012; COD 2236355). The relaxed volume is 5.5% smaller. In the measured cell, the relaxed fractional coordinates put every atom but H within 0.17 Å of its measured place, and every H within 0.28 Å. A measured place of H is often rough, above all where it was found with X-rays, which hardly see H and put it too near the atom that it is bonded to."], "notes_on_the_results": {"notes": ["DFT reaches this structure both by itself and after a learned potential has taken the relaxation's first steps. No distortion of lower symmetry was looked for, except any that an order of spins or orbitals brings, so the crystal may be unstable against one.", "Its volume ends 6% smaller than in the measured structure from which it began. The calculation leaves out thermal and zero-point expansion.", "The strongest bonds, judged by their lengths, form separate PdC₁₂O₄N₄H₁₂Cl₂ groups, and the shortest contact between those is H–Cl at 2.20 Å. Between atoms other than H it is C–O at 2.85 Å.", "The formation energy is relative to fcc Pd (ferromagnetic in r²SCAN+rVV10, unlike the real metal; the moments lower that metal by about 10 meV per Pd atom), graphite, O₂ molecules, N₂ molecules, H₂ molecules and Cl₂ molecules.", "No moments survive from a start with parallel spins.", "The band gap is indirect, from the zone-boundary point k = (0, 1, 0) to the zone-boundary point k = (0.5, 0.5, −0.5). The least direct gap lies at the zone-boundary point k = (0.5, 0.5, −0.5). Here k is in the reciprocal axes of the conventional cell."]}, "run_times": {"relaxation_and_ground_state": ["The learned potential PET-MAD, first guess at the structure, which DFT may not use (70 atoms): 45 s on 4 vCPUs (AMD EPYC).", "r²SCAN+rVV10 single point, 2 runs (70 atoms, 15 k-points, spin-polarised): 21 to 38 s each on 16 vCPUs.", "r²SCAN+rVV10 relaxation, 4 runs (70 atoms): from 19 s (10 k-points, 8 steps) to 93 s (60 k-points, 2 steps) on 16 vCPUs, summing to 3.6 min.", "r²SCAN+rVV10 single point with band energies, 2 runs (70 atoms, 15 k-points): 51 s (bands at 28 k-points) and 62 s (bands at 33 k-points) on 16 vCPUs (Intel Xeon).", "Together these used 1.8 vCPU-hours."]}}